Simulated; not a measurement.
{"formula": "Ba2IrPdZn6", "space_group": "Fm-3m", "property": "Bader charges", "method": {"name": "r²SCAN, with Bader's analysis of the density", "program": "our DFT code", "known_error": "In our tests on over 100 crystals, our DFT code's and VASP's mean charges of an element differed by 0.01 e in the median, and by about 0.3 e at most, in perchlorates, where our DFT code's match a calculation with all the electrons."}, "notes": ["A Bader charge is not an oxidation state: in a salt it's usually smaller, and in an alloy it also counts how the atoms share the space.", "Our own script averages the atoms' charges, and gives any maximum of the density on a bond between two like atoms of a non-metal or metalloid to those atoms.", "Electrons between the atoms, as in an electride, count as an atom's unless the density has a maximum there.", "The values leave out spin–orbit coupling."], "structure": {"cell": {"a": 9.757}, "sites": [["Ba", "8c", 0.25, 0.25, 0.25], ["Ir", "4a", 0, 0, 0], ["Pd", "4b", 0.5, 0.5, 0.5], ["Zn", "24e", 0.2491, 0, 0]], "relaxed_in": "r²SCAN", "starting_structure": "a calculated one from the Alexandria database"}, "values": {"mean_charges_e": {"Ba": 1.29, "Ir": -1.42, "Pd": -1.09, "Zn": -0.01}, "mean_basin_volumes_Å3": {"Ba": 28.0, "Ir": 26.8, "Pd": 23.4, "Zn": 21.0}}, "ground_state": {"method": "r²SCAN", "program": "our DFT code", "energy_above_hull_meV_per_atom": 26, "magnetic_order": "none"}, "run_times": {"this_property": ["Our DFT code, r²SCAN single point with Bader charges (10 atoms, 7×7×7 k-mesh): 12 s on 4 vCPUs (AMD EPYC)."]}}